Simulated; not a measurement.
{"formula": "CH4O7P2Pu", "space_group": "P-1", "property": "band gap", "method": {"name": "HSE06, without phonons or spin–orbit coupling", "program": "dft", "known_error": "We have no test on such magnets, and in our tests on four magnetic dioxides of actinides HSE06 missed the measured gap by 0.3 eV on average."}, "notes": ["HSE06's band edges were sought on its k-mesh, at points where the ground state's bands lie at or near their edges, and where its own levels pointed to a narrower gap. So a place that symmetry doesn't fix is usually taken from those bands, and is only rough.", "Spin–orbit coupling, which is left out, splits a partly filled f shell, and may change this gap markedly.", "Coordinates of k are in the reciprocal axes of the conventional cell.", "The remaining notes are on the crystal's structure and ground state.", "A partly filled 5f shell has several states in r²SCAN, and a calculation can end in one that is up to 0.1 eV per atom above the lowest, with another gap and another ranking of the magnetic orders.", "r²SCAN puts the filled 5f levels of plutonium too high and the empty ones too low, so the real gap may be much wider than r²SCAN's, as it was by 1.5 to 2 eV in our tests of three dioxides.", "r²SCAN+rVV10 can choose the wrong magnetic order, or give one to a crystal that really has none."], "caution": "The crystal's structure or ground state is in some doubt; see the notes after the results.", "structure": {"cell": {"a": 8.608, "b": 8.655, "c": 9.533, "alpha": 70.78, "beta": 73.02, "gamma": 82.67}, "sites": [["Pu", "2i", 0.1752, 0.4336, 0.2176], ["Pu", "2i", 0.3041, 0.0395, 0.7884], ["H", "2i", 0.0139, 0.8146, 0.8954], ["H", "2i", 0.0623, 0.8002, 0.0482], ["H", "2i", 0.1744, 0.9227, 0.459], ["H", "2i", 0.2957, 0.7779, 0.3767], ["H", "2i", 0.3056, 0.5623, 0.5626], ["H", "2i", 0.3544, 0.7557, 0.0908], ["H", "2i", 0.4673, 0.4489, 0.6311], ["H", "2i", 0.4939, 0.6166, 0.0769], ["C", "2i", 0.1984, 0.8712, 0.3637], ["C", "2i", 0.3749, 0.5447, 0.6467], ["P", "2i", 0.0223, 0.7717, 0.3752], ["P", "2i", 0.235, 0.4567, 0.8307], ["P", "2i", 0.2753, 0.0272, 0.1846], ["P", "2i", 0.4789, 0.7287, 0.6065], ["O", "2i", 0.0296, 0.3414, 0.4596], ["O", "2i", 0.0689, 0.5427, 0.8323], ["O", "2i", 0.0719, 0.6747, 0.2593], ["O", "2i", 0.096, 0.8397, 0.936], ["O", "2i", 0.1069, 0.0968, 0.665], ["O", "2i", 0.17, 0.1836, 0.1887], ["O", "2i", 0.2308, 0.2758, 0.8427], ["O", "2i", 0.2638, 0.964, 0.0562], ["O", "2i", 0.3003, 0.4745, 0.9582], ["O", "2i", 0.3563, 0.8516, 0.6638], ["O", "2i", 0.3831, 0.3192, 0.3146], ["O", "2i", 0.3845, 0.6406, 0.1349], ["O", "2i", 0.4515, 0.2097, 0.569], ["O", "2i", 0.4525, 0.0514, 0.1723]], "relaxed_in": "r²SCAN+rVV10", "starting_structure": "a measured one from the Crystallography Open Database"}, "values": {"band_gap_eV": 3.28, "gap_type": "direct", "valence_top_at": "near k = (0.33, 0.33, 0)", "conduction_bottom_at": "near k = (0.33, 0.33, 0)", "least_direct_gap_eV": 3.28, "band_gap_with_spin_orbit_eV": null}, "ground_state": {"method": "r²SCAN+rVV10", "program": "dft", "energy_above_hull_meV_per_atom": 67, "band_gap_eV": 1.47, "band_gap_with_spin_orbit_eV": 1.48, "magnetic_order": "ferromagnetic", "kind_of_order_is_decided_in_this_method": false}, "notes_on_the_results": {"notes": ["Both edges belong to the majority spin.", "The conduction bands are as low at the zone-boundary point k = (0.5, 0, 0), to within 0.01 eV.", "HSE06 with spin–orbit coupling isn't set up here for magnets. The change that the coupling makes in r²SCAN+rVV10 would leave a gap of 3.29 eV, but what it does to this partly filled shell there needn't hold in HSE06.", "The remaining notes are on the crystal's structure and ground state.", "One or more listed phases that could matter here are left out of all this, since they fall under Schedule 2B of the Chemical Weapons Convention, which covers precursors. So the energy above the hull may be too low.", "The ground state's moments on plutonium are the spins alone, without the orbital moments that spin–orbit coupling brings. The real moments on plutonium, and their order, may be quite different, or they may vanish.", "The magnetic order is undecided, since the lowest states are too close to rank with confidence.", "The gap depends on the order: in r²SCAN+rVV10 and on the same k-points, another state, with opposed spins and no net moment, has a gap that is 0.07 eV wider."]}, "run_times": {"this_property": ["HSE06 single point with band energies, 2 runs (60 atoms, 12 k-points, bands at 3 k-points, spin-polarised): 8.7 to 32 min each on 32 vCPUs (AMD EPYC).", "PBEsol+U single point, with its SCF unconverged (60 atoms, 6 k-points, spin-polarised): 84 s on 16 vCPUs (AMD EPYC).", "PBEsol+U single point, 2 runs (60 atoms, 6 k-points, spin-polarised): 19 s to 2.4 min each on 16 vCPUs (AMD EPYC).", "PBEsol+U search for the lowest filling of the orbitals (60 atoms, 6 k-points, spin-polarised, light settings): 2.5 min on 16 vCPUs (Intel Xeon).", "Together these used 23 vCPU-hours."]}}